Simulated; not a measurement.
{"formula": "Zn2(BO3)(OH)·H2O", "space_group": "P1", "property": "refractive index and optical absorption", "method": {"name": "r²SCAN+rVV10 by independent particles, moved to HSE06's gap, without excitons, local fields, phonons or spin–orbit coupling", "program": "dft", "known_error": "In our tests on 54 crystals with direct gaps over 1.2 eV, it missed the refractive index measured below the gap by 3% on average, while Abbe numbers were about a quarter too high, and absorption near the edge was often only half the measured."}, "notes": ["Local fields would lower the index and the absorption most for light polarised perpendicular to its layers. In our tests on four layered semiconductors, that index less the one within the layers was 0.2 to 0.6 too high, so a large birefringence may be half the real one, and a small one many times too small or of the wrong sign.", "The remaining notes are on the crystal's structure and ground state.", "The gap in r²SCAN+rVV10 is typically 20 to 30% too narrow, by our tests."], "values": {"refractive_index_at_long_wavelengths": 1.55, "electronic_permittivity": 2.4, "refractive_index_at_589_nm": 1.56, "refractive_index_at_589_nm_by_polarisation": {"at 8° from c": 1.52, "nearly perpendicular to the ac plane": 1.57, "at 5° from a": 1.59}, "birefringence_at_long_wavelengths": 0.073, "birefringence_at_589_nm": 0.076, "abbe_number": 60, "onset_of_direct_absorption_at_1_per_μm_eV": 5.6, "onset_above_band_gap_eV": 0.41, "onset_of_direct_absorption_at_10_per_μm_eV": 6.76, "direct_absorption_at_589_nm_per_μm": 0, "efficiency_of_an_ideal_solar_cell_0.5_μm_thick_by_direct_absorption_percent": 0.0}, "structure": {"cell": {"a": 4.871, "b": 4.969, "c": 5.8, "alpha": 88.73, "beta": 91.39, "gamma": 119.29}, "sites": [["Zn", "1a", 0, 0, 0], ["Zn", "1a", 0.3373, 0.6764, 0.7588], ["H", "1a", 0.0941, 0.8521, 0.3907], ["H", "1a", 0.267, 0.5096, 0.3656], ["H", "1a", 0.7525, 0.8545, 0.388], ["B", "1a", 0.6658, 0.3424, 0.8916], ["O", "1a", 0.3686, 0.7141, 0.4304], ["O", "1a", 0.3891, 0.3494, 0.9089], ["O", "1a", 0.6633, 0.0664, 0.8871], ["O", "1a", 0.9423, 0.6166, 0.879], ["O", "1a", 0.9806, 0.9649, 0.3415]], "relaxed_in": "r²SCAN+rVV10", "starting_structure": "a calculated one from the Open Quantum Materials Database"}, "ground_state": {"method": "r²SCAN+rVV10", "program": "dft", "energy_above_hull_meV_per_atom": 37, "magnetic_order": "none"}, "notes_on_the_results": {"notes": ["Every transition is moved up by 1.53 eV, which makes the least direct gap 5.55 eV, as in HSE06. The band gap in HSE06 is 5.19 eV, and without phonons nothing is absorbed between the two.", "The transition across r²SCAN+rVV10's least direct gap, at Γ, is allowed: its Kane energy 2|p|²/m is 1.30 eV, as a mean over polarisations.", "Some polarisation reaches 1 per μm at 5.55 eV, and at 6.12 eV all of them do, a spread of 0.56 eV. The first polarisation lies at 6° from a and the last at 13° from c, 89° apart.", "Up to 13 eV, the mean ε₂, smoothed by 0.1 eV, has a peak of 2.1 at 10.4 eV.", "The onsets share the error of HSE06's gap. In our tests on crystals other than halides to which it gave 4 to 6 eV, HSE06 missed 14 measured band gaps by 0.4 eV on average, nearly always too narrow, and 28 edges of absorption by as much, either way."]}, "run_times": {"this_property": ["HSE06 single point with band energies (11 atoms, 48 k-points, bands at 5 k-points): 14 s on 16 vCPUs (Intel Xeon).", "r²SCAN+rVV10 single point with independent-particle optics (11 atoms, 144 k-points, 72-point k-mesh for the optics, 60 bands, k·p interpolation between the k-points): 53 s on 4 vCPUs (Intel Xeon).", "r²SCAN+rVV10 single point with independent-particle optics (11 atoms, 144 k-points, 1 k-point for the optics, 19 empty bands): 47 s on 4 vCPUs (Intel Xeon).", "Together these used 10 vCPU-minutes."]}}